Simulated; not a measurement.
{"material": "amorphous Er₂Si₂O₇ on 4H-SiC", "family": "amorphous insulators on GaN and silicon carbide", "design": {"channel": "4H-SiC", "host": "Er", "guest": "Si", "share": 0.5, "nitrogen": 0}, "what": "one periodic stack of amorphous Er₂Si₂O₇ and 4H-SiC(0001), with two interfaces", "formula": "Er18C120H24O75Si138", "method": "Quenched from the melt with the learned potential PET-MAD, and partly relaxed in r²SCAN (our DFT code) with the channel's inner planes held. The barriers use this stack's line-up, HSE06 edges for the channel, and dielectric-dependent PBE0 edges for the vibrating glass. The channel is two mirrored halves, whose backs are capped with hydrogen and face each other across a gap.", "check_against_measurements": {"summary": "Barriers for holes were compared with 18 photoemission values from three groups, mostly of simple oxides on GaN. A change of insulator within one group's values was 0.63 eV off, against 1.03 eV for predicting no change, but among the metal oxides alone it was hardly better than predicting no change. Barriers for electrons failed the same check (1.6 eV off, no better than no change), and oxynitrides, the interface's own dipole and the other properties are unchecked.", "properties": {"barrier for holes": {"bar": "missed, with an error in a change of 0.63 eV, where 0.5 was allowed and predicting no change gives 1.03", "least_change_taken_as_resolved": "0.65 eV"}}, "failed": {"barrier for electrons": "an error in a change of 1.63 eV, against a bar of 0.50 and 1.60 for predicting no change"}}, "known_limit": "Against 12 measured cases on GaN and SiC, ten of this method's conduction edges were within about 0.8 eV, as often high as low. MgO's was about 3 eV too low, and that of an oxide of Al and Ti 1.5 eV too high. So a change in the barrier for electrons between insulators was no better than predicting none. Where our DFT code holds a lanthanide's 4f shell in the core, it uses pslibrary's PAW files with an added f projector. That projector was set by agreement with VASP, so a repeat in VASP isn't wholly independent.", "caveats": ["The learned potential treated Er as Y. DFT has Er with its 4f shell in the core, so the edges leave out any 4f levels.", "By our own rule, a cell is partly crystallised if its cations' strongest Bragg peak is over half a perfect crystal's. Glassy ones have 0.15 to 0.4 of it, and some lie between.", "The hybrid's gaps of these glasses can miss those of real films by about 2 eV either way. Silica's is 9.9 eV against a measured 8.9 (Afanas'ev and Stesmans, 2000), and MgO's barriers on GaN are 2.3 eV for holes and 0.1 for electrons, against a measured 1.2 and 2.8 (Supardan and colleagues, 2019)."], "against_photoemission": "This very pair wasn't compared. In the check's SiO₂ on 4H-SiC, the insulator's conduction edge over the channel's valence edge is 0.13 eV above one group's measured value, and the barrier for holes is 0.88 eV above one group's measured value. This design may miss by another amount.", "quench_ps": 13.8, "partly_crystallised": false, "strongest_bragg_peak_of_the_cations": 0.313, "barriers_ev": {"electrons": 1.585, "holes": 2.581}, "r2scan_gap_at_one_k_point_ev": 2.843, "largest_force_left_ev_angstrom": 0.045, "structure_from_learned_potential": {"lattice_angstrom": [[9.228, 5.328, 0.0], [-9.228, 5.328, 0.0], [0.0, 0.0, 47.583]], "sites_fractional": [["Si", 0.0026, 0.5112, 0.5738], ["Si", 0.1664, 0.8326, 0.5756], ["Si", 0.0029, 0.0054, 0.5776], ["Si", 0.1653, 0.3394, 0.5775], ["Si", 0.3382, 0.6733, 0.5767], ["Si", 0.3346, 0.1685, 0.5732], ["Si", 0.5007, 0.4965, 0.5758], ["Si", 0.6677, 0.8382, 0.5784], ["Si", 0.5031, 0.0032, 0.5773], ["Si", 0.6701, 0.3368, 0.5737], ["Si", 0.8346, 0.6697, 0.5753], ["Si", 0.8351, 0.1718, 0.5768], ["C", 0.1718, 0.6719, 0.5617], ["C", 0.3336, 0.9995, 0.5632], ["C", 0.167, 0.1714, 0.5635], ["C", 0.3359, 0.5021, 0.5638], ["C", 0.5037, 0.8384, 0.5631], ["C", 0.5016, 0.3346, 0.561], ["C", 0.6656, 0.668, 0.5644], ["C", 0.836, 0.0036, 0.564], ["C", 0.668, 0.1684, 0.5627], ["C", 0.8334, 0.5041, 0.5612], ["C", 0.0017, 0.8378, 0.563], ["C", 0.0005, 0.3391, 0.5632], ["Si", 0.1681, 0.6679, 0.5226], ["Si", 0.3334, 0.999, 0.5231], ["Si", 0.1659, 0.1675, 0.5233], ["Si", 0.3338, 0.5003, 0.5235], ["Si", 0.5009, 0.8345, 0.5236], ["Si", 0.5002, 0.3339, 0.5221], ["Si", 0.666, 0.667, 0.5236], ["Si", 0.8337, 0.0005, 0.5238], ["Si", 0.6668, 0.1662, 0.5231], ["Si", 0.8332, 0.5006, 0.5222], ["Si", 0.0003, 0.8345, 0.5232], ["Si", 0.0, 0.3341, 0.5233], ["C", 0.1667, 0.5, 0.5099], ["C", 0.3333, 0.8333, 0.5099], ["C", 0.1667, 1.0, 0.5099], ["C", 0.3333, 0.3333, 0.5099], ["C", 0.5, 0.6667, 0.5099], ["C", 0.5, 0.1667, 0.5099], ["C", 0.6667, 0.5, 0.5099], ["C", 0.8333, 0.8333, 0.5099], ["C", 0.6667, 1.0, 0.5099], ["C", 0.8333, 0.3333, 0.5099], ["C", 0.0, 0.6667, 0.5099], ["C", 0.0, 0.1667, 0.5099], ["Si", 0.1667, 0.5, 0.4701], ["Si", 0.3333, 0.8333, 0.4701], ["Si", 0.1667, 1.0, 0.4701], ["Si", 0.3333, 0.3333, 0.4701], ["Si", 0.5, 0.6667, 0.4701], ["Si", 0.5, 0.1667, 0.4701], ["Si", 0.6667, 0.5, 0.4701], ["Si", 0.8333, 0.8333, 0.4701], ["Si", 0.6667, 1.0, 0.4701], ["Si", 0.8333, 0.3333, 0.4701], ["Si", 0.0, 0.6667, 0.4701], ["Si", 0.0, 0.1667, 0.4701], ["C", 0.1667, 0.6667, 0.4568], ["C", 0.3333, 0.0, 0.4568], ["C", 0.1667, 0.1667, 0.4568], ["C", 0.3333, 0.5, 0.4568], ["C", 0.5, 0.8333, 0.4568], ["C", 0.5, 0.3333, 0.4568], ["C", 0.6667, 0.6667, 0.4568], ["C", 0.8333, 0.0, 0.4568], ["C", 0.6667, 0.1667, 0.4568], ["C", 0.8333, 0.5, 0.4568], ["C", 0.0, 0.8333, 0.4568], ["C", 0.0, 0.3333, 0.4568], ["Si", 0.1667, 0.6667, 0.4172], ["Si", 0.3333, 0.0, 0.4172], ["Si", 0.1667, 0.1667, 0.4172], ["Si", 0.3333, 0.5, 0.4172], ["Si", 0.5, 0.8333, 0.4172], ["Si", 0.5, 0.3333, 0.4172], ["Si", 0.6667, 0.6667, 0.4172], ["Si", 0.8333, 0.0, 0.4172], ["Si", 0.6667, 0.1667, 0.4172], ["Si", 0.8333, 0.5, 0.4172], ["Si", 0.0, 0.8333, 0.4172], ["Si", 0.0, 0.3333, 0.4172], ["C", 1.0, 0.5, 0.4041], ["C", 0.1667, 0.8333, 0.4041], ["C", 0.0, 0.0, 0.4041], ["C", 0.1667, 0.3333, 0.4041], ["C", 0.3333, 0.6667, 0.4041], ["C", 0.3333, 0.1667, 0.4041], ["C", 0.5, 0.5, 0.4041], ["C", 0.6667, 0.8333, 0.4041], ["C", 0.5, 1.0, 0.4041], ["C", 0.6667, 0.3333, 0.4041], ["C", 0.8333, 0.6667, 0.4041], ["C", 0.8333, 0.1667, 0.4041], ["Si", 1.0, 0.5, 0.3643], ["Si", 0.1667, 0.8333, 0.3643], ["Si", 0.0, 0.0, 0.3643], ["Si", 0.1667, 0.3333, 0.3643], ["Si", 0.3333, 0.6667, 0.3643], ["Si", 0.3333, 0.1667, 0.3643], ["Si", 0.5, 0.5, 0.3643], ["Si", 0.6667, 0.8333, 0.3643], ["Si", 0.5, 1.0, 0.3643], ["Si", 0.6667, 0.3333, 0.3643], ["Si", 0.8333, 0.6667, 0.3643], ["Si", 0.8333, 0.1667, 0.3643], ["C", 0.1667, 0.6667, 0.351], ["C", 0.3333, 0.0, 0.351], ["C", 0.1667, 0.1667, 0.351], ["C", 0.3333, 0.5, 0.351], ["C", 0.5, 0.8333, 0.351], ["C", 0.5, 0.3333, 0.351], ["C", 0.6667, 0.6667, 0.351], ["C", 0.8333, 0.0, 0.351], ["C", 0.6667, 0.1667, 0.351], ["C", 0.8333, 0.5, 0.351], ["C", 0.0, 0.8333, 0.351], ["C", 0.0, 0.3333, 0.351], ["H", 0.1667, 0.6667, 0.3285], ["H", 0.3333, 0.0, 0.3285], ["H", 0.1667, 0.1667, 0.3285], ["H", 0.3333, 0.5, 0.3285], ["H", 0.5, 0.8333, 0.3285], ["H", 0.5, 0.3333, 0.3285], ["H", 0.6667, 0.6667, 0.3285], ["H", 0.8333, 0.0, 0.3285], ["H", 0.6667, 0.1667, 0.3285], ["H", 0.8333, 0.5, 0.3285], ["H", 0.0, 0.8333, 0.3285], ["H", 0.0, 0.3333, 0.3285], ["Si", 0.0026, 0.5019, 0.0014], ["Si", 0.167, 0.8336, 0.9998], ["Si", 0.999, 0.0034, 0.9996], ["Si", 0.1677, 0.3359, 0.0011], ["Si", 0.3354, 0.6688, 0.003], ["Si", 0.3367, 0.1683, 0.9985], ["Si", 0.4985, 0.5024, 0.9996], ["Si", 0.6672, 0.8399, 0.9969], ["Si", 0.499, 0.0029, 0.9997], ["Si", 0.6701, 0.3368, 0.0012], ["Si", 0.8353, 0.6668, 0.9994], ["Si", 0.8346, 0.1711, 0.9992], ["C", 0.1677, 0.6682, 0.0138], ["C", 0.333, 0.0017, 0.0132], ["C", 0.1691, 0.1689, 0.0125], ["C", 0.3346, 0.5011, 0.0147], ["C", 0.5022, 0.8373, 0.013], ["C", 0.5019, 0.3366, 0.0122], ["C", 0.6678, 0.6704, 0.0108], ["C", 0.8321, 0.0022, 0.0125], ["C", 0.6666, 0.1689, 0.013], ["C", 0.8355, 0.5022, 0.0141], ["C", 0.9994, 0.8347, 0.0126], ["C", 0.0014, 0.3352, 0.0136], ["Si", 0.1667, 0.6671, 0.0534], ["Si", 0.3332, 0.0004, 0.0527], ["Si", 0.1672, 0.1667, 0.0526], ["Si", 0.3336, 0.4998, 0.0537], ["Si", 0.5012, 0.8346, 0.0528], ["Si", 0.5, 0.3337, 0.0526], ["Si", 0.6671, 0.6679, 0.052], ["Si", 0.8327, 1.0, 0.0523], ["Si", 0.6665, 0.1668, 0.0528], ["Si", 0.8336, 0.5004, 0.0534], ["Si", 0.9997, 0.8336, 0.0525], ["Si", 0.0001, 0.3333, 0.0531], ["C", 0.1667, 0.5, 0.066], ["C", 0.3333, 0.8333, 0.066], ["C", 0.1667, 1.0, 0.066], ["C", 0.3333, 0.3333, 0.066], ["C", 0.5, 0.6667, 0.066], ["C", 0.5, 0.1667, 0.066], ["C", 0.6667, 0.5, 0.066], ["C", 0.8333, 0.8333, 0.066], ["C", 0.6667, 1.0, 0.066], ["C", 0.8333, 0.3333, 0.066], ["C", 0.0, 0.6667, 0.066], ["C", 0.0, 0.1667, 0.066], ["Si", 0.1667, 0.5, 0.1058], ["Si", 0.3333, 0.8333, 0.1058], ["Si", 0.1667, 1.0, 0.1058], ["Si", 0.3333, 0.3333, 0.1058], ["Si", 0.5, 0.6667, 0.1058], ["Si", 0.5, 0.1667, 0.1058], ["Si", 0.6667, 0.5, 0.1058], ["Si", 0.8333, 0.8333, 0.1058], ["Si", 0.6667, 1.0, 0.1058], ["Si", 0.8333, 0.3333, 0.1058], ["Si", 0.0, 0.6667, 0.1058], ["Si", 0.0, 0.1667, 0.1058], ["C", 0.1667, 0.6667, 0.1191], ["C", 0.3333, 0.0, 0.1191], ["C", 0.1667, 0.1667, 0.1191], ["C", 0.3333, 0.5, 0.1191], ["C", 0.5, 0.8333, 0.1191], ["C", 0.5, 0.3333, 0.1191], ["C", 0.6667, 0.6667, 0.1191], ["C", 0.8333, 0.0, 0.1191], ["C", 0.6667, 0.1667, 0.1191], ["C", 0.8333, 0.5, 0.1191], ["C", 0.0, 0.8333, 0.1191], ["C", 0.0, 0.3333, 0.1191], ["Si", 0.1667, 0.6667, 0.1588], ["Si", 0.3333, 0.0, 0.1588], ["Si", 0.1667, 0.1667, 0.1588], ["Si", 0.3333, 0.5, 0.1588], ["Si", 0.5, 0.8333, 0.1588], ["Si", 0.5, 0.3333, 0.1588], ["Si", 0.6667, 0.6667, 0.1588], ["Si", 0.8333, 0.0, 0.1588], ["Si", 0.6667, 0.1667, 0.1588], ["Si", 0.8333, 0.5, 0.1588], ["Si", 0.0, 0.8333, 0.1588], ["Si", 0.0, 0.3333, 0.1588], ["C", 1.0, 0.5, 0.1719], ["C", 0.1667, 0.8333, 0.1719], ["C", 0.0, 0.0, 0.1719], ["C", 0.1667, 0.3333, 0.1719], ["C", 0.3333, 0.6667, 0.1719], ["C", 0.3333, 0.1667, 0.1719], ["C", 0.5, 0.5, 0.1719], ["C", 0.6667, 0.8333, 0.1719], ["C", 0.5, 1.0, 0.1719], ["C", 0.6667, 0.3333, 0.1719], ["C", 0.8333, 0.6667, 0.1719], ["C", 0.8333, 0.1667, 0.1719], ["Si", 1.0, 0.5, 0.2117], ["Si", 0.1667, 0.8333, 0.2117], ["Si", 0.0, 0.0, 0.2117], ["Si", 0.1667, 0.3333, 0.2117], ["Si", 0.3333, 0.6667, 0.2117], ["Si", 0.3333, 0.1667, 0.2117], ["Si", 0.5, 0.5, 0.2117], ["Si", 0.6667, 0.8333, 0.2117], ["Si", 0.5, 1.0, 0.2117], ["Si", 0.6667, 0.3333, 0.2117], ["Si", 0.8333, 0.6667, 0.2117], ["Si", 0.8333, 0.1667, 0.2117], ["C", 0.1667, 0.6667, 0.2249], ["C", 0.3333, 0.0, 0.2249], ["C", 0.1667, 0.1667, 0.2249], ["C", 0.3333, 0.5, 0.2249], ["C", 0.5, 0.8333, 0.2249], ["C", 0.5, 0.3333, 0.2249], ["C", 0.6667, 0.6667, 0.2249], ["C", 0.8333, 0.0, 0.2249], ["C", 0.6667, 0.1667, 0.2249], ["C", 0.8333, 0.5, 0.2249], ["C", 0.0, 0.8333, 0.2249], ["C", 0.0, 0.3333, 0.2249], ["H", 0.1667, 0.6667, 0.2474], ["H", 0.3333, 0.0, 0.2474], ["H", 0.1667, 0.1667, 0.2474], ["H", 0.3333, 0.5, 0.2474], ["H", 0.5, 0.8333, 0.2474], ["H", 0.5, 0.3333, 0.2474], ["H", 0.6667, 0.6667, 0.2474], ["H", 0.8333, 0.0, 0.2474], ["H", 0.6667, 0.1667, 0.2474], ["H", 0.8333, 0.5, 0.2474], ["H", 0.0, 0.8333, 0.2474], ["H", 0.0, 0.3333, 0.2474], ["O", 0.1765, 0.6733, 0.8318], ["O", 0.1355, 0.4781, 0.8661], ["O", 0.4836, 0.0698, 0.8083], ["O", 0.4486, 0.0003, 0.7201], ["Si", 0.3267, 0.5039, 0.9538], ["O", 0.99, 0.5036, 0.9665], ["Er", 0.6856, 0.0111, 0.6417], ["Si", 0.0879, 0.7155, 0.775], ["O", 0.3427, 0.6765, 0.6103], ["O", 0.1366, 0.5908, 0.7744], ["O", 0.3524, 0.4035, 0.6768], ["Er", 0.9667, 0.3849, 0.6396], ["O", 0.7686, 0.6812, 0.7617], ["O", 0.018, 0.0184, 0.6122], ["O", 0.3665, 0.9662, 0.8581], ["Si", 0.5029, 0.1807, 0.7218], ["Er", 0.623, 0.3087, 0.798], ["O", 0.2889, 0.4979, 0.7464], ["O", 0.2393, 0.1432, 0.8822], ["Si", 0.2751, 0.2362, 0.6862], ["O", 0.0451, 0.2382, 0.8219], ["Er", 0.9317, 0.0391, 0.7115], ["O", 0.9714, 0.9582, 0.7559], ["O", 0.999, 0.2547, 0.9044], ["O", 0.4363, 0.7557, 0.774], ["O", 0.4705, 0.2338, 0.844], ["Er", 0.068, 0.4706, 0.9123], ["O", 0.3051, 0.5356, 0.9221], ["O", 0.4774, 0.9208, 0.6687], ["O", 0.2222, 0.8729, 0.7779], ["Er", 0.4783, 0.8409, 0.9351], ["O", 0.1128, 0.861, 0.8839], ["O", 0.6586, 0.3425, 0.6082], ["O", 0.6598, 0.8511, 0.9624], ["Si", 0.9098, 0.7953, 0.7436], ["O", 0.9576, 0.5892, 0.6541], ["O", 0.8156, 0.8144, 0.812], ["O", 0.6608, 0.2788, 0.7081], ["O", 0.1403, 0.2213, 0.7056], ["Er", 0.3342, 0.5132, 0.6375], ["O", 0.9995, 0.5447, 0.6071], ["O", 0.692, 0.3551, 0.9657], ["O", 0.0015, 0.011, 0.9655], ["O", 0.8536, 0.4632, 0.9207], ["O", 0.296, 0.5087, 0.8022], ["Er", 0.0438, 0.4447, 0.8145], ["Er", 0.03, 0.6922, 0.6945], ["O", 0.5095, 0.2914, 0.8993], ["Er", 0.1893, 0.463, 0.7064], ["O", 0.2202, 0.0471, 0.8215], ["Er", 0.3394, 0.0075, 0.6424], ["Si", 0.4112, 0.2747, 0.8731], ["O", 0.8411, 0.1854, 0.9657], ["O", 0.017, 0.7207, 0.744], ["O", 0.1851, 0.1113, 0.6602], ["Si", 0.508, 0.3146, 0.6226], ["Si", 0.073, 0.9887, 0.8812], ["O", 0.1523, 0.822, 0.6111], ["Er", 0.8611, 0.0628, 0.9325], ["Er", 0.0159, 0.0254, 0.8088], ["O", 0.8244, 0.3507, 0.804], ["Si", 0.3648, 0.8732, 0.6951], ["O", 0.3453, 0.166, 0.9643], ["Er", 0.4377, 0.9538, 0.7685], ["Er", 0.5734, 0.1827, 0.9298], ["O", 0.494, 0.459, 0.6118], ["Si", 0.3028, 0.5933, 0.7728], ["Si", 0.2774, 0.8889, 0.8859], ["O", 0.2755, 0.7117, 0.7078], ["O", 0.4225, 0.6902, 0.8542], ["O", 0.1829, 0.3618, 0.9664], ["O", 0.4969, 0.0048, 0.9654], ["O", 0.7978, 0.2255, 0.6679], ["O", 0.2553, 0.7266, 0.8887], ["O", 0.3581, 0.1784, 0.6077], ["O", 0.6705, 0.8487, 0.6121], ["O", 0.1632, 0.8264, 0.9659], ["Si", 0.3703, 0.0645, 0.8314], ["O", 0.6544, 0.5303, 0.8077], ["O", 0.5051, 0.0109, 0.6118], ["Si", 0.8103, 0.2757, 0.7009], ["O", 0.8217, 0.1543, 0.7196], ["O", 0.8365, 0.6385, 0.9648], ["O", 0.5186, 0.2007, 0.7557], ["O", 0.8952, 0.8036, 0.71], ["Si", 0.0194, 0.9947, 0.6462], ["Si", 0.257, 0.6494, 0.8574], ["O", 0.4703, 0.5006, 0.965], ["O", 0.2338, 0.8936, 0.6823], ["O", 0.3754, 0.1956, 0.7063], ["O", 0.3765, 0.3977, 0.8614], ["O", 0.0086, 0.8372, 0.6501], ["O", 0.8341, 0.1812, 0.611], ["O", 0.9551, 0.4375, 0.705], ["O", 0.1576, 0.351, 0.6116], ["O", 0.0009, 0.9839, 0.911], ["O", 0.1631, 0.4935, 0.6621], ["Er", 0.1701, 0.9923, 0.9409], ["O", 0.3378, 0.6543, 0.9682], ["Si", 0.7972, 0.6757, 0.7957], ["Si", 0.8439, 0.4981, 0.9527], ["Si", 0.9898, 0.699, 0.6277], ["O", 0.3526, 0.9705, 0.915], ["O", 0.6487, 0.0315, 0.9169], ["O", 0.9922, 0.0151, 0.8562], ["O", 0.8495, 0.6756, 0.6095], ["Er", 0.48, 0.5699, 0.8284], ["Er", 0.1197, 0.2662, 0.8648], ["O", 0.8965, 0.0106, 0.6632], ["O", 0.4867, 0.2459, 0.6527], ["O", 0.9517, 0.6707, 0.7966]]}, "structure_after_r2scan": {"lattice_angstrom": [[9.228, 5.328, 0.0], [-9.228, 5.328, 0.0], [0.0, 0.0, 47.583]], "sites_fractional": [["Si", 0.0009, 0.5068, 0.5739], ["Si", 0.1644, 0.8285, 0.5757], ["Si", 0.0009, 0.0005, 0.5776], ["Si", 0.163, 0.3345, 0.5771], ["Si", 0.3367, 0.6679, 0.5772], ["Si", 0.3324, 0.164, 0.5734], ["Si", 0.4983, 0.4922, 0.576], ["Si", 0.6667, 0.8347, 0.5784], ["Si", 0.5009, 0.9991, 0.5774], ["Si", 0.6677, 0.333, 0.5739], ["Si", 0.8327, 0.6654, 0.5752], ["Si", 0.8327, 0.1674, 0.5768], ["C", 0.1707, 0.6682, 0.5621], ["C", 0.3317, 0.9958, 0.5633], ["C", 0.1654, 0.1672, 0.5636], ["C", 0.334, 0.4981, 0.5638], ["C", 0.5016, 0.8344, 0.5634], ["C", 0.4996, 0.3309, 0.5612], ["C", 0.664, 0.6644, 0.5646], ["C", 0.835, 0.0004, 0.564], ["C", 0.6661, 0.1652, 0.5629], ["C", 0.8316, 0.5001, 0.5613], ["C", 0.0001, 0.834, 0.5631], ["C", 0.9984, 0.3353, 0.5632], ["Si", 0.1681, 0.6674, 0.5228], ["Si", 0.3329, 0.9982, 0.5231], ["Si", 0.1658, 0.1667, 0.5234], ["Si", 0.3336, 0.4997, 0.5236], ["Si", 0.5004, 0.8338, 0.5237], ["Si", 0.5, 0.3334, 0.5222], ["Si", 0.6656, 0.6662, 0.5237], ["Si", 0.8336, 0.9999, 0.5239], ["Si", 0.6665, 0.1657, 0.5232], ["Si", 0.8328, 0.4998, 0.5223], ["Si", 0.0001, 0.8338, 0.5232], ["Si", 0.9996, 0.3335, 0.5233], ["C", 0.1667, 0.5, 0.5099], ["C", 0.3333, 0.8333, 0.5099], ["C", 0.1667, 1.0, 0.5099], ["C", 0.3333, 0.3333, 0.5099], ["C", 0.5, 0.6667, 0.5099], ["C", 0.5, 0.1667, 0.5099], ["C", 0.6667, 0.5, 0.5099], ["C", 0.8333, 0.8333, 0.5099], ["C", 0.6667, 1.0, 0.5099], ["C", 0.8333, 0.3333, 0.5099], ["C", 0.0, 0.6667, 0.5099], ["C", 0.0, 0.1667, 0.5099], ["Si", 0.1667, 0.5, 0.4701], ["Si", 0.3333, 0.8333, 0.4701], ["Si", 0.1667, 1.0, 0.4701], ["Si", 0.3333, 0.3333, 0.4701], ["Si", 0.5, 0.6667, 0.4701], ["Si", 0.5, 0.1667, 0.4701], ["Si", 0.6667, 0.5, 0.4701], ["Si", 0.8333, 0.8333, 0.4701], ["Si", 0.6667, 1.0, 0.4701], ["Si", 0.8333, 0.3333, 0.4701], ["Si", 0.0, 0.6667, 0.4701], ["Si", 0.0, 0.1667, 0.4701], ["C", 0.1667, 0.6667, 0.4568], ["C", 0.3333, 0.0, 0.4568], ["C", 0.1667, 0.1667, 0.4568], ["C", 0.3333, 0.5, 0.4568], ["C", 0.5, 0.8333, 0.4568], ["C", 0.5, 0.3333, 0.4568], ["C", 0.6667, 0.6667, 0.4568], ["C", 0.8333, 0.0, 0.4568], ["C", 0.6667, 0.1667, 0.4568], ["C", 0.8333, 0.5, 0.4568], ["C", 0.0, 0.8333, 0.4568], ["C", 0.0, 0.3333, 0.4568], ["Si", 0.1667, 0.6667, 0.4172], ["Si", 0.3333, 0.0, 0.4172], ["Si", 0.1667, 0.1667, 0.4172], ["Si", 0.3333, 0.5, 0.4172], ["Si", 0.5, 0.8333, 0.4172], ["Si", 0.5, 0.3333, 0.4172], ["Si", 0.6667, 0.6667, 0.4172], ["Si", 0.8333, 0.0, 0.4172], ["Si", 0.6667, 0.1667, 0.4172], ["Si", 0.8333, 0.5, 0.4172], ["Si", 0.0, 0.8333, 0.4172], ["Si", 0.0, 0.3333, 0.4172], ["C", 1.0, 0.5, 0.4041], ["C", 0.1667, 0.8333, 0.4041], ["C", 0.0, 0.0, 0.4041], ["C", 0.1667, 0.3333, 0.4041], ["C", 0.3333, 0.6667, 0.4041], ["C", 0.3333, 0.1667, 0.4041], ["C", 0.5, 0.5, 0.4041], ["C", 0.6667, 0.8333, 0.4041], ["C", 0.5, 1.0, 0.4041], ["C", 0.6667, 0.3333, 0.4041], ["C", 0.8333, 0.6667, 0.4041], ["C", 0.8333, 0.1667, 0.4041], ["Si", 1.0, 0.5, 0.3643], ["Si", 0.1667, 0.8333, 0.3643], ["Si", 0.0, 0.0, 0.3643], ["Si", 0.1667, 0.3333, 0.3643], ["Si", 0.3333, 0.6667, 0.3643], ["Si", 0.3333, 0.1667, 0.3643], ["Si", 0.5, 0.5, 0.3643], ["Si", 0.6667, 0.8333, 0.3643], ["Si", 0.5, 1.0, 0.3643], ["Si", 0.6667, 0.3333, 0.3643], ["Si", 0.8333, 0.6667, 0.3643], ["Si", 0.8333, 0.1667, 0.3643], ["C", 0.1667, 0.6667, 0.351], ["C", 0.3333, 0.0, 0.351], ["C", 0.1667, 0.1667, 0.351], ["C", 0.3333, 0.5, 0.351], ["C", 0.5, 0.8333, 0.351], ["C", 0.5, 0.3333, 0.351], ["C", 0.6667, 0.6667, 0.351], ["C", 0.8333, 0.0, 0.351], ["C", 0.6667, 0.1667, 0.351], ["C", 0.8333, 0.5, 0.351], ["C", 0.0, 0.8333, 0.351], ["C", 0.0, 0.3333, 0.351], ["H", 0.1667, 0.6667, 0.3285], ["H", 0.3333, 0.0, 0.3285], ["H", 0.1667, 0.1667, 0.3285], ["H", 0.3333, 0.5, 0.3285], ["H", 0.5, 0.8333, 0.3285], ["H", 0.5, 0.3333, 0.3285], ["H", 0.6667, 0.6667, 0.3285], ["H", 0.8333, 0.0, 0.3285], ["H", 0.6667, 0.1667, 0.3285], ["H", 0.8333, 0.5, 0.3285], ["H", 0.0, 0.8333, 0.3285], ["H", 0.0, 0.3333, 0.3285], ["Si", 0.0021, 0.5002, 0.0015], ["Si", 0.1669, 0.8334, 0.9997], ["Si", 0.0001, 0.0016, 0.9994], ["Si", 0.1659, 0.3337, 0.0016], ["Si", 0.3338, 0.6663, 0.0024], ["Si", 0.3328, 0.1664, 0.9989], ["Si", 0.497, 0.4999, 0.9996], ["Si", 0.6661, 0.8371, 0.9971], ["Si", 0.4984, 0.0041, 0.9994], ["Si", 0.6678, 0.3344, 0.0019], ["Si", 0.8346, 0.6639, 0.9988], ["Si", 0.8333, 0.1686, 0.9985], ["C", 0.1673, 0.667, 0.0135], ["C", 0.3327, 0.0009, 0.0133], ["C", 0.1671, 0.1675, 0.013], ["C", 0.3336, 0.5, 0.0147], ["C", 0.5005, 0.8362, 0.0124], ["C", 0.5001, 0.3348, 0.0123], ["C", 0.6672, 0.668, 0.0105], ["C", 0.8323, 0.0007, 0.0121], ["C", 0.6665, 0.1674, 0.013], ["C", 0.8347, 0.5006, 0.0141], ["C", 0.9983, 0.8323, 0.0124], ["C", 0.9993, 0.333, 0.0134], ["Si", 0.1667, 0.6669, 0.0532], ["Si", 0.3331, 0.0002, 0.0527], ["Si", 0.1667, 0.1665, 0.0527], ["Si", 0.3335, 0.4997, 0.0536], ["Si", 0.5006, 0.8344, 0.0525], ["Si", 0.4995, 0.3333, 0.0526], ["Si", 0.6672, 0.6674, 0.0519], ["Si", 0.8328, 0.9999, 0.0521], ["Si", 0.6665, 0.1663, 0.0528], ["Si", 0.8337, 0.5003, 0.0534], ["Si", 0.9992, 0.833, 0.0524], ["Si", 0.9994, 0.3326, 0.053], ["C", 0.1667, 0.5, 0.066], ["C", 0.3333, 0.8333, 0.066], ["C", 0.1667, 1.0, 0.066], ["C", 0.3333, 0.3333, 0.066], ["C", 0.5, 0.6667, 0.066], ["C", 0.5, 0.1667, 0.066], ["C", 0.6667, 0.5, 0.066], ["C", 0.8333, 0.8333, 0.066], ["C", 0.6667, 1.0, 0.066], ["C", 0.8333, 0.3333, 0.066], ["C", 0.0, 0.6667, 0.066], ["C", 0.0, 0.1667, 0.066], ["Si", 0.1667, 0.5, 0.1058], ["Si", 0.3333, 0.8333, 0.1058], ["Si", 0.1667, 1.0, 0.1058], ["Si", 0.3333, 0.3333, 0.1058], ["Si", 0.5, 0.6667, 0.1058], ["Si", 0.5, 0.1667, 0.1058], ["Si", 0.6667, 0.5, 0.1058], ["Si", 0.8333, 0.8333, 0.1058], ["Si", 0.6667, 1.0, 0.1058], ["Si", 0.8333, 0.3333, 0.1058], ["Si", 0.0, 0.6667, 0.1058], ["Si", 0.0, 0.1667, 0.1058], ["C", 0.1667, 0.6667, 0.1191], ["C", 0.3333, 0.0, 0.1191], ["C", 0.1667, 0.1667, 0.1191], ["C", 0.3333, 0.5, 0.1191], ["C", 0.5, 0.8333, 0.1191], ["C", 0.5, 0.3333, 0.1191], ["C", 0.6667, 0.6667, 0.1191], ["C", 0.8333, 0.0, 0.1191], ["C", 0.6667, 0.1667, 0.1191], ["C", 0.8333, 0.5, 0.1191], ["C", 0.0, 0.8333, 0.1191], ["C", 0.0, 0.3333, 0.1191], ["Si", 0.1667, 0.6667, 0.1588], ["Si", 0.3333, 0.0, 0.1588], ["Si", 0.1667, 0.1667, 0.1588], ["Si", 0.3333, 0.5, 0.1588], ["Si", 0.5, 0.8333, 0.1588], ["Si", 0.5, 0.3333, 0.1588], ["Si", 0.6667, 0.6667, 0.1588], ["Si", 0.8333, 0.0, 0.1588], ["Si", 0.6667, 0.1667, 0.1588], ["Si", 0.8333, 0.5, 0.1588], ["Si", 0.0, 0.8333, 0.1588], ["Si", 0.0, 0.3333, 0.1588], ["C", 1.0, 0.5, 0.1719], ["C", 0.1667, 0.8333, 0.1719], ["C", 0.0, 0.0, 0.1719], ["C", 0.1667, 0.3333, 0.1719], ["C", 0.3333, 0.6667, 0.1719], ["C", 0.3333, 0.1667, 0.1719], ["C", 0.5, 0.5, 0.1719], ["C", 0.6667, 0.8333, 0.1719], ["C", 0.5, 1.0, 0.1719], ["C", 0.6667, 0.3333, 0.1719], ["C", 0.8333, 0.6667, 0.1719], ["C", 0.8333, 0.1667, 0.1719], ["Si", 1.0, 0.5, 0.2117], ["Si", 0.1667, 0.8333, 0.2117], ["Si", 0.0, 0.0, 0.2117], ["Si", 0.1667, 0.3333, 0.2117], ["Si", 0.3333, 0.6667, 0.2117], ["Si", 0.3333, 0.1667, 0.2117], ["Si", 0.5, 0.5, 0.2117], ["Si", 0.6667, 0.8333, 0.2117], ["Si", 0.5, 1.0, 0.2117], ["Si", 0.6667, 0.3333, 0.2117], ["Si", 0.8333, 0.6667, 0.2117], ["Si", 0.8333, 0.1667, 0.2117], ["C", 0.1667, 0.6667, 0.2249], ["C", 0.3333, 0.0, 0.2249], ["C", 0.1667, 0.1667, 0.2249], ["C", 0.3333, 0.5, 0.2249], ["C", 0.5, 0.8333, 0.2249], ["C", 0.5, 0.3333, 0.2249], ["C", 0.6667, 0.6667, 0.2249], ["C", 0.8333, 0.0, 0.2249], ["C", 0.6667, 0.1667, 0.2249], ["C", 0.8333, 0.5, 0.2249], ["C", 0.0, 0.8333, 0.2249], ["C", 0.0, 0.3333, 0.2249], ["H", 0.1667, 0.6667, 0.2474], ["H", 0.3333, 0.0, 0.2474], ["H", 0.1667, 0.1667, 0.2474], ["H", 0.3333, 0.5, 0.2474], ["H", 0.5, 0.8333, 0.2474], ["H", 0.5, 0.3333, 0.2474], ["H", 0.6667, 0.6667, 0.2474], ["H", 0.8333, 0.0, 0.2474], ["H", 0.6667, 0.1667, 0.2474], ["H", 0.8333, 0.5, 0.2474], ["H", 0.0, 0.8333, 0.2474], ["H", 0.0, 0.3333, 0.2474], ["O", 0.1243, 0.5982, 0.8302], ["O", 0.101, 0.4146, 0.8658], ["O", 0.4502, 0.0218, 0.8076], ["O", 0.4281, 0.9654, 0.7205], ["Si", 0.3229, 0.496, 0.9536], ["O", 0.9896, 0.499, 0.9664], ["Er", 0.6787, 0.0021, 0.6406], ["Si", 0.0509, 0.6565, 0.7748], ["O", 0.3412, 0.664, 0.6109], ["O", 0.0995, 0.5318, 0.7735], ["O", 0.3374, 0.381, 0.6766], ["Er", 0.9569, 0.3726, 0.6391], ["O", 0.7438, 0.643, 0.7603], ["O", 0.0146, 0.0082, 0.6123], ["O", 0.3245, 0.8986, 0.8566], ["Si", 0.4889, 0.1471, 0.7224], ["Er", 0.5934, 0.2569, 0.7979], ["O", 0.2674, 0.4611, 0.7446], ["O", 0.2116, 0.0862, 0.8853], ["Si", 0.2684, 0.2143, 0.686], ["O", 0.0175, 0.183, 0.8227], ["Er", 0.9259, 0.011, 0.7109], ["O", 0.9531, 0.9189, 0.7563], ["O", 0.99, 0.2133, 0.9061], ["O", 0.3956, 0.7113, 0.7743], ["O", 0.4429, 0.1744, 0.8467], ["Er", 0.0599, 0.4301, 0.9124], ["O", 0.2922, 0.5121, 0.9217], ["O", 0.4713, 0.905, 0.6683], ["O", 0.1841, 0.8141, 0.7798], ["Er", 0.4713, 0.8433, 0.9371], ["O", 0.0747, 0.8022, 0.8826], ["O", 0.654, 0.3357, 0.6086], ["O", 0.658, 0.8477, 0.9626], ["Si", 0.8896, 0.7576, 0.7431], ["O", 0.9492, 0.5729, 0.654], ["O", 0.7947, 0.7644, 0.8115], ["O", 0.6495, 0.2425, 0.7097], ["O", 0.1319, 0.1933, 0.7057], ["Er", 0.322, 0.4955, 0.6373], ["O", 0.9984, 0.5373, 0.6075], ["O", 0.6895, 0.35, 0.9666], ["O", 0.0065, 0.0074, 0.9653], ["O", 0.8383, 0.4256, 0.922], ["O", 0.2621, 0.4514, 0.8002], ["Er", 0.0076, 0.3775, 0.8125], ["Er", 0.0212, 0.6691, 0.6939], ["O", 0.4854, 0.2397, 0.9013], ["Er", 0.1717, 0.4323, 0.7048], ["O", 0.1939, 0.0054, 0.8222], ["Er", 0.3366, 0.9963, 0.6422], ["Si", 0.3824, 0.2165, 0.8753], ["O", 0.8345, 0.1756, 0.9645], ["O", 0.9911, 0.676, 0.7434], ["O", 0.1812, 0.0907, 0.6598], ["Si", 0.5027, 0.3057, 0.6229], ["Si", 0.0395, 0.9321, 0.883], ["O", 0.1504, 0.8153, 0.6114], ["Er", 0.8521, 0.0316, 0.9347], ["Er", 0.9885, 0.9741, 0.8097], ["O", 0.7893, 0.2848, 0.803], ["Si", 0.3527, 0.8458, 0.6938], ["O", 0.3322, 0.1622, 0.9649], ["Er", 0.3968, 0.9059, 0.7683], ["Er", 0.6147, 0.1909, 0.9299], ["O", 0.487, 0.45, 0.6122], ["Si", 0.2702, 0.5452, 0.772], ["Si", 0.2373, 0.8253, 0.8852], ["O", 0.2634, 0.6833, 0.7062], ["O", 0.3777, 0.6253, 0.851], ["O", 0.1785, 0.3577, 0.9669], ["O", 0.5002, 0.0136, 0.9647], ["O", 0.7889, 0.2108, 0.6669], ["O", 0.2052, 0.6591, 0.8862], ["O", 0.3547, 0.1692, 0.6079], ["O", 0.6712, 0.8458, 0.6121], ["O", 0.1674, 0.8308, 0.966], ["Si", 0.3393, 0.0112, 0.832], ["O", 0.617, 0.4785, 0.8058], ["O", 0.5018, 0.004, 0.6121], ["Si", 0.8029, 0.2513, 0.7004], ["O", 0.8239, 0.1315, 0.7176], ["O", 0.8359, 0.631, 0.9639], ["O", 0.495, 0.1604, 0.7565], ["O", 0.8851, 0.7743, 0.7094], ["Si", 0.0132, 0.978, 0.6459], ["Si", 0.2127, 0.5846, 0.8555], ["O", 0.4676, 0.4963, 0.965], ["O", 0.223, 0.8673, 0.6808], ["O", 0.3686, 0.1711, 0.7059], ["O", 0.3424, 0.335, 0.8623], ["O", 0.9987, 0.8196, 0.6502], ["O", 0.8289, 0.1738, 0.6111], ["O", 0.9448, 0.4151, 0.7046], ["O", 0.1525, 0.3421, 0.6113], ["O", 0.9754, 0.9339, 0.9131], ["O", 0.1502, 0.472, 0.6615], ["Er", 0.1784, 0.9918, 0.94], ["O", 0.3367, 0.6496, 0.9673], ["Si", 0.7636, 0.624, 0.7942], ["Si", 0.8421, 0.4881, 0.9531], ["Si", 0.9855, 0.6855, 0.6275], ["O", 0.3184, 0.9052, 0.9139], ["O", 0.6488, 0.0184, 0.9172], ["O", 0.9648, 0.9644, 0.8575], ["O", 0.8466, 0.6656, 0.6093], ["Er", 0.4329, 0.4974, 0.828], ["Er", 0.0904, 0.2085, 0.8655], ["O", 0.8933, 0.9957, 0.6636], ["O", 0.4796, 0.2338, 0.6529], ["O", 0.9081, 0.6023, 0.7947]]}, "definitions": "The barrier for holes is the channel's valence edge less the insulator's, and that for electrons is the insulator's conduction edge less the channel's. By our own rule, the glass's valence edge passes over one filled level for every 20 anions, which in oxides usually puts it 0.2 to 0.7 eV under the highest, and with nitrogen can put it further. Its conduction edge passes over up to as many empty levels that are spread over fewer than ten atoms.", "run_times": ["r²SCAN and HSE06 on the channel's crystal in our DFT code (8 atoms): 8 s on 16 vCPUs (Intel Xeon).", "melt, quench and vibrations of the glass with PET-MAD, 6 runs (110 atoms): 1,765 to 1,879 s each on 4 vCPUs (AMD EPYC).", "r²SCAN relaxation of the glass in our DFT code, 6 runs (110 atoms): 159 to 420 s each on 16 vCPUs (AMD EPYC, Intel Xeon).", "levels of the glass in our DFT code, once with HSE06 and twice with dielectric-dependent PBE0, 6 runs (110 atoms): 327 to 532 s each on 16 vCPUs (AMD EPYC, Intel Xeon).", "melt and quench of the insulator on the channel with PET-MAD, 10 runs (279 atoms): 1,216 to 1,776 s each on 16 vCPUs (AMD EPYC).", "r²SCAN relaxation of the stack in our DFT code, 10 runs (375 atoms): 235 to 571 s each on 16 vCPUs (AMD EPYC, Intel Xeon)."]}